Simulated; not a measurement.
{"material": "amorphous SiO₂/largely crystalline HfO₂ with an oxide layer of 75% Pr and 25% P", "family": "dipole layers between amorphous silica and largely crystalline hafnia", "design": {"dopant": "Pr", "codopant": "P", "share": 25}, "added_cations_1e14_per_cm2": {"P": 1.81, "Pr": 5.44}, "method": "Learned potentials made this structure. NEP89 quenched the two films, and PET-MAD relaxed them, and then, with every mass set to 25 u, melted the middle of the stack at 5000 K, held it at 3200 K for 4.5 ps, cooled it to 1400 K in 9 ps and then to 100 K, and relaxed it. r²SCAN in our DFT code at 500 eV (PAW, Γ point, dipole correction) then relaxed it for up to 12 steps, towards 0.12 eV/Å. Atoms tagged 0 stayed where the potentials put them, and those tagged 2 moved as one body. The undoped stacks' and crystalline oxides' values were calculated beforehand in our DFT code, with the same PAW files. A threshold shift is the vacuum step of a blank, which is the same stack with a layer of HfO₂, less this stack's. The learned potential is poor for open 4f shells, so it melted La in place of Pr, and only the DFT relaxation tells the two apart. There Pr is trivalent, with its 4f electrons held in the core, so their levels are left out of the gap. In trials with P alone, no chain of bonds joined the silica to the hafnia in 3 of 16 cells. The shift of such a cell is that of two separate faces with the oxide between them, and not of a bonded gate stack.", "check_against_measurements": "This method missed its check: for six elements, differences between mean shifts were 0.32 V off, where 0.25 was allowed and predicting no change gives 0.44. That supports a large change's direction, and not its size. The other quantities are unchecked. No measured shift was compared for P. No measured shift was compared for Pr.", "limits": "There is no silicon channel, gate metal or fixed charge, and the layer was put at the interface by hand. The potentials have no explicit long-range electrostatics. PET-MAD's energies favour large dipoles more than r²SCAN's do, so it probably exaggerates differences between layers. The slab's free faces can set its gap. The melt's height is fixed by an assumed volume for each oxide, which the added thickness mostly repeats.", "note": "This is one small glass. Its step scatters from glass to glass by 0.6 to 1.2 V, depending on the layer, so only the mean of many is a prediction. A state's shares are as our DFT code divides it among the atoms, and another division would give other shares.", "caution": "Some of these results are doubtful; see the notes after them.", "zero_of_the_shifts": "The blank only adds HfO₂ to HfO₂, which should shift nothing, yet its vacuum step lies 0.26 ± 0.05 V from that of the stack with no layer, for an unknown cause. So the zero of these shifts is unsure by about that much, and those from the blank were mostly more negative than the measured ones.", "threshold_shift_of_all_cells_V": {"mean": -0.484, "standard_error": 0.085, "cells": 127, "mean_from_the_stack_with_no_layer": -0.223}, "r2SCAN": {"vacuum_step_hafnia_less_silica_eV": 0.111, "slab_gap_eV": 3.833, "highest_filled_state_shares": {"Si": 0.0, "O": 0.95, "Hf": 0.04, "Pr": 0.01, "P": 0.0}, "lowest_empty_state_shares": {"Si": 0.0, "O": 0.41, "Hf": 0.59, "Pr": 0.01, "P": 0.0}, "threshold_shift_V": -0.507, "largest_force_left_eV_per_angstrom": 0.086, "dopants": {"P": {"effective_coordination_number": 3.97, "oxygen_bond_angstrom": 1.544, "share_of_its_oxygens_on_Si": 0.0, "share_of_its_oxygens_on_Hf": 0.5}, "Pr": {"effective_coordination_number": 6.39, "oxygen_bond_angstrom": 2.494, "share_of_its_oxygens_on_Si": 0.44, "share_of_its_oxygens_on_Hf": 0.61}}, "Si_O_Si_bridges": 42, "oxygens_on_one_Si": 12, "O_O_bonds": 0}, "structure_from_the_learned_potentials": {"cell_angstrom": [10.5, 10.5, 31.0], "elements": "Si O O Si Si Si Si O O Si Si O Si O O O O O O Si O O Si O O O O Si O Si O Si O O O O O O Si O O O Si O Si O Si Si O Si O Si Si O O Si O O O O O O O Si O Si O O O O O O O O O O Hf O O O O O O Hf Hf O Hf Hf Hf Hf O Hf O O Hf Hf Hf O O O O O O Hf Hf O O O O O O O Hf O O Hf O O O O O Hf O Hf O O O O O O O Hf O Hf O Hf Hf O O O Hf O Hf Hf O O Pr O Pr O O O Pr O O O O Pr P O Pr O Pr O P O", "tags": "1110011111001010100011011001101010001010101110000111001010011011011101011112112112111111121112112111212211211121221112212111221212211211211122111111111111111111111111", "positions_angstrom": [[0.864, 10.432, 13.49], [4.262, 4.235, 10.977], [2.0, 9.341, 13.982], [3.596, 3.694, 6.852], [5.059, 10.08, 8.671], [0.11, 6.594, 17.507], [1.828, 5.321, 13.191], [8.008, 0.497, 11.978], [8.849, 2.832, 13.191], [2.799, 8.016, 13.449], [6.963, 6.134, 8.439], [6.933, 4.547, 8.729], [9.108, 10.029, 11.359], [4.485, 0.013, 5.461], [3.585, 2.58, 12.963], [4.47, 0.942, 7.975], [1.64, 0.944, 12.468], [0.477, 1.61, 8.118], [4.698, 9.013, 7.524], [1.615, 8.083, 7.31], [1.546, 5.23, 11.594], [10.335, 5.87, 9.581], [4.222, 6.594, 6.804], [10.088, 3.661, 11.053], [7.606, 3.79, 11.085], [10.227, 4.294, 7.461], [6.672, 10.283, 8.838], [4.425, 9.303, 11.458], [4.977, 2.449, 15.665], [5.058, 1.201, 6.458], [7.136, 6.769, 12.622], [3.952, 9.093, 6.06], [9.898, 10.438, 9.972], [4.401, 7.62, 5.524], [2.312, 8.982, 6.101], [0.42, 6.954, 7.238], [1.582, 6.913, 13.489], [8.428, 6.353, 7.736], [4.244, 3.072, 9.836], [5.656, 6.439, 7.547], [10.237, 9.666, 12.592], [4.059, 3.789, 8.399], [3.118, 1.381, 11.986], [3.233, 1.914, 10.45], [7.141, 3.23, 9.632], [4.502, 2.638, 6.007], [7.608, 0.792, 7.939], [0.862, 3.185, 7.936], [8.03, 2.126, 8.81], [7.097, 7.673, 11.299], [0.131, 7.218, 16.011], [0.612, 4.702, 10.412], [9.959, 5.845, 7.977], [2.048, 3.235, 6.835], [8.522, 8.48, 11.247], [10.395, 0.1, 8.372], [6.864, 6.963, 9.848], [1.39, 3.783, 9.362], [3.802, 5.15, 6.203], [4.175, 9.685, 9.926], [4.228, 0.205, 12.284], [8.996, 0.065, 7.51], [1.07, 4.359, 14.21], [4.36, 3.962, 12.568], [0.916, 9.347, 8.111], [8.888, 3.972, 12.064], [5.741, 2.447, 9.902], [3.478, 5.146, 13.272], [6.688, 1.162, 6.623], [9.241, 5.242, 13.048], [2.917, 7.122, 7.719], [5.905, 8.752, 11.592], [3.548, 5.435, 15.953], [1.039, 4.149, 20.955], [8.747, 4.189, 19.119], [6.845, 0.332, 25.539], [9.389, 1.051, 16.434], [7.106, 7.911, 15.124], [8.775, 6.109, 23.899], [9.066, 6.636, 18.104], [4.57, 8.332, 20.029], [10.039, 4.068, 23.158], [0.205, 2.689, 16.061], [0.329, 0.638, 19.43], [2.541, 8.128, 19.725], [6.523, 3.487, 18.152], [3.282, 1.266, 19.76], [5.372, 6.784, 21.116], [0.272, 2.436, 22.237], [5.372, 5.909, 24.408], [10.054, 9.789, 20.649], [5.687, 2.445, 22.631], [7.513, 0.222, 20.037], [3.685, 9.5, 24.367], [7.802, 2.136, 19.24], [10.455, 6.027, 22.606], [7.711, 7.687, 23.193], [4.984, 0.352, 19.087], [2.191, 10.008, 19.17], [8.429, 9.874, 15.504], [6.757, 4.91, 25.382], [3.778, 5.183, 18.386], [0.477, 7.61, 23.663], [5.605, 9.951, 24.348], [5.791, 10.003, 20.741], [9.306, 7.465, 21.695], [7.519, 2.775, 23.449], [6.493, 6.056, 22.672], [4.035, 5.278, 20.883], [6.848, 8.336, 21.353], [2.097, 2.572, 23.284], [9.696, 2.144, 20.573], [2.849, 0.644, 23.111], [6.17, 7.979, 24.519], [6.437, 2.788, 20.733], [7.506, 5.252, 17.847], [3.964, 2.759, 21.086], [6.49, 0.364, 22.731], [4.731, 4.196, 23.385], [6.35, 5.728, 19.565], [3.618, 6.64, 24.911], [2.971, 4.219, 22.273], [9.654, 1.96, 18.263], [9.537, 3.81, 14.895], [8.654, 9.366, 23.81], [9.998, 0.9, 23.254], [4.188, 7.446, 22.547], [9.01, 2.496, 25.488], [1.662, 8.017, 21.412], [1.946, 5.735, 22.876], [4.565, 1.386, 23.935], [0.189, 3.709, 19.148], [8.306, 5.07, 15.902], [8.287, 1.024, 24.369], [7.182, 8.778, 17.488], [10.351, 9.28, 22.574], [8.411, 4.151, 24.584], [1.613, 1.099, 21.23], [4.035, 0.193, 21.528], [4.118, 2.585, 18.383], [2.568, 7.768, 23.666], [1.564, 9.699, 23.415], [5.314, 1.168, 17.078], [5.057, 3.979, 19.565], [5.804, 3.948, 13.24], [4.032, 7.765, 14.394], [6.806, 1.658, 13.71], [0.34, 0.362, 14.936], [1.916, 9.345, 16.572], [0.675, 5.065, 17.741], [3.505, 7.503, 17.511], [7.378, 1.101, 17.537], [5.635, 6.105, 14.475], [5.954, 10.138, 15.71], [1.614, 2.221, 18.82], [3.257, 0.63, 16.728], [5.661, 6.146, 16.97], [8.573, 8.53, 19.435], [4.098, 6.113, 17.219], [3.267, 8.272, 11.91], [9.217, 7.413, 14.0], [0.985, 7.562, 18.513], [2.691, 3.04, 16.315], [8.21, 2.294, 15.398], [7.137, 9.175, 16.03], [10.354, 10.102, 17.729]]}, "structure_after_r2SCAN": {"cell_angstrom": [10.5, 10.5, 31.0], "elements": "Si O O Si Si Si Si O O Si Si O Si O O O O O O Si O O Si O O O O Si O Si O Si O O O O O O Si O O O Si O Si O Si Si O Si O Si Si O O Si O O O O O O O Si O Si O O O O O O O O O O Hf O O O O O O Hf Hf O Hf Hf Hf Hf O Hf O O Hf Hf Hf O O O O O O Hf Hf O O O O O O O Hf O O Hf O O O O O Hf O Hf O O O O O O O Hf O Hf O Hf Hf O O O Hf O Hf Hf O O Pr O Pr O O O Pr O O O O Pr P O Pr O Pr O P O", "tags": "1110011111001010100011011001101010001010101110000111001010011011011101011112112112111111121112112111212211211121221112212111221212211211211122111111111111111111111111", "positions_angstrom": [[0.901, 10.466, 13.453], [4.3, 4.272, 10.934], [2.032, 9.385, 13.962], [3.596, 3.694, 6.852], [5.059, 10.08, 8.671], [0.182, 6.742, 17.366], [1.891, 5.39, 13.131], [8.018, 0.54, 11.955], [8.883, 2.901, 13.154], [2.84, 8.069, 13.417], [6.963, 6.134, 8.439], [6.933, 4.547, 8.729], [9.112, 10.064, 11.361], [4.485, 0.013, 5.461], [3.587, 2.659, 12.927], [4.47, 0.942, 7.975], [1.667, 0.976, 12.431], [0.477, 1.61, 8.118], [4.698, 9.013, 7.524], [1.615, 8.083, 7.31], [1.588, 5.269, 11.542], [10.336, 5.881, 9.573], [4.222, 6.594, 6.804], [10.111, 3.663, 11.02], [7.627, 3.82, 11.058], [10.227, 4.294, 7.461], [6.672, 10.283, 8.838], [4.449, 9.356, 11.456], [5.109, 2.49, 15.474], [5.058, 1.201, 6.458], [7.148, 6.766, 12.568], [3.952, 9.093, 6.06], [9.911, 10.442, 9.968], [4.401, 7.62, 5.524], [2.312, 8.982, 6.101], [0.42, 6.954, 7.238], [1.622, 6.97, 13.436], [8.428, 6.353, 7.736], [4.264, 3.084, 9.829], [5.656, 6.439, 7.547], [10.255, 9.697, 12.584], [4.059, 3.789, 8.399], [3.145, 1.432, 11.972], [3.244, 1.942, 10.43], [7.148, 3.233, 9.629], [4.502, 2.638, 6.007], [7.608, 0.792, 7.939], [0.862, 3.185, 7.936], [8.03, 2.126, 8.81], [7.107, 7.7, 11.277], [0.191, 7.389, 15.879], [0.627, 4.719, 10.399], [9.959, 5.845, 7.977], [2.048, 3.235, 6.835], [8.534, 8.507, 11.26], [10.395, 0.1, 8.372], [6.876, 6.994, 9.824], [1.39, 3.783, 9.362], [3.802, 5.15, 6.203], [4.175, 9.714, 9.923], [4.269, 0.269, 12.272], [8.996, 0.065, 7.51], [1.151, 4.418, 14.148], [4.398, 4.022, 12.527], [0.916, 9.347, 8.111], [8.916, 4.021, 12.018], [5.754, 2.443, 9.901], [3.543, 5.236, 13.2], [6.688, 1.162, 6.623], [9.322, 5.309, 12.949], [2.917, 7.122, 7.719], [5.922, 8.784, 11.57], [3.612, 5.479, 15.853], [1.158, 4.297, 20.772], [8.836, 4.322, 18.94], [6.974, 0.485, 25.364], [9.444, 1.16, 16.327], [7.175, 8.012, 14.994], [8.904, 6.261, 23.724], [9.149, 6.784, 17.976], [4.683, 8.485, 19.843], [10.168, 4.221, 22.982], [0.282, 2.789, 15.972], [0.422, 0.785, 19.295], [2.659, 8.262, 19.547], [6.612, 3.648, 17.984], [3.373, 1.423, 19.58], [5.506, 6.942, 20.935], [0.4, 2.597, 22.076], [5.502, 6.061, 24.233], [10.17, 9.96, 20.521], [5.81, 2.61, 22.468], [7.626, 0.361, 19.867], [3.814, 9.652, 24.192], [7.881, 2.279, 19.079], [10.587, 6.184, 22.424], [7.841, 7.839, 23.017], [5.079, 0.518, 18.927], [2.282, 10.139, 18.998], [8.517, 9.975, 15.359], [6.886, 5.062, 25.207], [3.844, 5.382, 18.306], [0.606, 7.762, 23.487], [5.734, 10.104, 24.173], [5.902, 10.153, 20.566], [9.432, 7.612, 21.509], [7.648, 2.928, 23.274], [6.618, 6.222, 22.492], [4.193, 5.425, 20.756], [6.986, 8.492, 21.157], [2.226, 2.724, 23.108], [9.809, 2.315, 20.42], [2.978, 0.796, 22.936], [6.3, 8.132, 24.344], [6.541, 2.946, 20.568], [7.591, 5.406, 17.708], [4.067, 2.913, 20.894], [6.62, 0.517, 22.556], [4.86, 4.348, 23.21], [6.464, 5.886, 19.392], [3.748, 6.793, 24.735], [3.094, 4.374, 22.104], [9.73, 2.083, 18.13], [9.602, 3.927, 14.818], [8.783, 9.518, 23.635], [10.127, 1.053, 23.079], [4.315, 7.627, 22.358], [9.139, 2.648, 25.313], [1.78, 8.132, 21.22], [2.075, 5.887, 22.701], [4.694, 1.539, 23.76], [0.276, 3.84, 18.982], [8.378, 5.273, 15.728], [8.416, 1.177, 24.194], [7.267, 8.91, 17.349], [10.477, 9.434, 22.428], [8.54, 4.304, 24.408], [1.733, 1.265, 21.044], [4.158, 0.361, 21.355], [4.211, 2.747, 18.19], [2.698, 7.92, 23.491], [1.693, 9.851, 23.24], [5.364, 1.235, 16.915], [5.151, 4.123, 19.392], [5.843, 4.007, 13.182], [4.103, 7.829, 14.314], [6.823, 1.774, 13.714], [0.418, 0.446, 14.895], [1.887, 9.451, 16.5], [0.741, 5.215, 17.578], [3.519, 7.629, 17.319], [7.428, 1.224, 17.402], [5.691, 6.17, 14.402], [6.056, 10.253, 15.533], [1.707, 2.368, 18.629], [3.309, 0.761, 16.587], [5.7, 6.295, 16.83], [8.713, 8.696, 19.295], [4.137, 6.237, 17.08], [3.267, 8.343, 11.871], [9.245, 7.479, 13.919], [1.05, 7.726, 18.359], [2.721, 3.107, 16.204], [8.279, 2.461, 15.366], [7.227, 9.281, 15.887], [10.363, 10.195, 17.649]]}, "notes_on_the_results": {"known_limit": "Where our DFT code holds a lanthanide's 4f shell in the core, it uses pslibrary's PAW files with an added f projector. That projector was set by agreement with VASP, so a repeat in VASP isn't wholly independent. "}, "run_times": ["melt and quench of 2 cells with the learned potential PET-MAD, 64 runs (166 atoms): 2,110 to 5,185 s each on 4 vCPUs (AMD EPYC, Intel Xeon).", "r²SCAN relaxation in our DFT code, 127 runs (166 atoms): 153 to 1,042 s each on 16 vCPUs (AMD EPYC, Intel Xeon).", "HSE06 single point in our DFT code, 4 runs (166 atoms): 473 to 722 s each on 16 vCPUs (AMD EPYC)."]}